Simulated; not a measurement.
{"material": "amorphous SmYO₃ on 4H-SiC", "family": "amorphous insulators on GaN and silicon carbide", "design": {"channel": "4H-SiC", "host": "Y", "guest": "Sm", "share": 0.5, "nitrogen": 0}, "what": "one periodic stack of partly crystallised SmYO₃ and 4H-SiC(0001), with two interfaces", "formula": "Sm18Y18C120H24O66Si120", "method": "Quenched from the melt with the learned potential PET-MAD, and partly relaxed in r²SCAN (our DFT code) with the channel's inner planes held. The barriers use this stack's line-up, HSE06 edges for the channel, and dielectric-dependent PBE0 edges for the vibrating glass. The channel is two mirrored halves, whose backs are capped with hydrogen and face each other across a gap.", "check_against_measurements": {"summary": "Barriers for holes were compared with 18 photoemission values from three groups, mostly of simple oxides on GaN. A change of insulator within one group's values was 0.63 eV off, against 1.03 eV for predicting no change, but among the metal oxides alone it was hardly better than predicting no change. Barriers for electrons failed the same check (1.6 eV off, no better than no change), and oxynitrides, the interface's own dipole and the other properties are unchecked.", "properties": {"barrier for holes": {"bar": "missed, with an error in a change of 0.63 eV, where 0.5 was allowed and predicting no change gives 1.03", "least_change_taken_as_resolved": "0.65 eV"}}, "failed": {"barrier for electrons": "an error in a change of 1.63 eV, against a bar of 0.50 and 1.60 for predicting no change"}}, "known_limit": "Against 12 measured cases on GaN and SiC, ten of this method's conduction edges were within about 0.8 eV, as often high as low. MgO's was about 3 eV too low, and that of an oxide of Al and Ti 1.5 eV too high. So a change in the barrier for electrons between insulators was no better than predicting none. Where our DFT code holds a lanthanide's 4f shell in the core, it uses pslibrary's PAW files with an added f projector. That projector was set by agreement with VASP, so a repeat in VASP isn't wholly independent.", "caveats": ["The learned potential treated Sm as Y. DFT has Sm with its 4f shell in the core, so the edges leave out any 4f levels.", "By our own rule, a cell is partly crystallised if its cations' strongest Bragg peak is over half a perfect crystal's. Glassy ones have 0.15 to 0.4 of it, and some lie between.", "The hybrid's gaps of these glasses can miss those of real films by about 2 eV either way. Silica's is 9.9 eV against a measured 8.9 (Afanas'ev and Stesmans, 2000), and MgO's barriers on GaN are 2.3 eV for holes and 0.1 for electrons, against a measured 1.2 and 2.8 (Supardan and colleagues, 2019)."], "caution": "Some of these results are doubtful; see the notes after them.", "quench_ps": 13.8, "partly_crystallised": true, "strongest_bragg_peak_of_the_cations": 0.531, "barriers_ev": {"electrons": -0.161, "holes": 2.451}, "r2scan_gap_at_one_k_point_ev": 2.212, "largest_force_left_ev_angstrom": 0.107, "structure_from_learned_potential": {"lattice_angstrom": [[9.228, 5.328, 0.0], [-9.228, 5.328, 0.0], [0.0, 0.0, 45.415]], "sites_fractional": [["Si", 0.9934, 0.4929, 0.6022], ["Si", 0.1651, 0.8328, 0.6027], ["Si", 0.9958, 0.9994, 0.6038], ["Si", 0.1647, 0.3327, 0.6049], ["Si", 0.3298, 0.6671, 0.6028], ["Si", 0.327, 0.1628, 0.6041], ["Si", 0.4962, 0.4989, 0.6043], ["Si", 0.6651, 0.8318, 0.6042], ["Si", 0.5023, 0.0005, 0.6042], ["Si", 0.6625, 0.3339, 0.6029], ["Si", 0.8304, 0.6647, 0.6049], ["Si", 0.8328, 0.1637, 0.6022], ["C", 0.1616, 0.6638, 0.5894], ["C", 0.3335, 0.9994, 0.59], ["C", 0.1632, 0.1653, 0.59], ["C", 0.3313, 0.4999, 0.5901], ["C", 0.4992, 0.8329, 0.5899], ["C", 0.4943, 0.3313, 0.5902], ["C", 0.6645, 0.6644, 0.5906], ["C", 0.83, 0.9965, 0.5891], ["C", 0.6663, 0.1678, 0.5896], ["C", 0.8301, 0.4999, 0.5895], ["C", 0.9968, 0.8318, 0.5903], ["C", 0.9992, 0.3305, 0.589], ["Si", 0.1657, 0.6661, 0.5479], ["Si", 0.3336, 0.0001, 0.5482], ["Si", 0.166, 0.1665, 0.5484], ["Si", 0.3331, 0.4998, 0.5483], ["Si", 0.5001, 0.8334, 0.5482], ["Si", 0.4986, 0.3329, 0.5483], ["Si", 0.6663, 0.6662, 0.5485], ["Si", 0.8327, 0.9992, 0.5479], ["Si", 0.6664, 0.1668, 0.548], ["Si", 0.8327, 0.5004, 0.5479], ["Si", 0.9991, 0.8329, 0.5483], ["Si", 0.0003, 0.3328, 0.5478], ["C", 0.1667, 0.5, 0.5342], ["C", 0.3333, 0.8333, 0.5342], ["C", 0.1667, 1.0, 0.5342], ["C", 0.3333, 0.3333, 0.5342], ["C", 0.5, 0.6667, 0.5342], ["C", 0.5, 0.1667, 0.5342], ["C", 0.6667, 0.5, 0.5342], ["C", 0.8333, 0.8333, 0.5342], ["C", 0.6667, 1.0, 0.5342], ["C", 0.8333, 0.3333, 0.5342], ["C", 0.0, 0.6667, 0.5342], ["C", 0.0, 0.1667, 0.5342], ["Si", 0.1667, 0.5, 0.4925], ["Si", 0.3333, 0.8333, 0.4925], ["Si", 0.1667, 1.0, 0.4925], ["Si", 0.3333, 0.3333, 0.4925], ["Si", 0.5, 0.6667, 0.4925], ["Si", 0.5, 0.1667, 0.4925], ["Si", 0.6667, 0.5, 0.4925], ["Si", 0.8333, 0.8333, 0.4925], ["Si", 0.6667, 1.0, 0.4925], ["Si", 0.8333, 0.3333, 0.4925], ["Si", 0.0, 0.6667, 0.4925], ["Si", 0.0, 0.1667, 0.4925], ["C", 0.1667, 0.6667, 0.4786], ["C", 0.3333, 0.0, 0.4786], ["C", 0.1667, 0.1667, 0.4786], ["C", 0.3333, 0.5, 0.4786], ["C", 0.5, 0.8333, 0.4786], ["C", 0.5, 0.3333, 0.4786], ["C", 0.6667, 0.6667, 0.4786], ["C", 0.8333, 0.0, 0.4786], ["C", 0.6667, 0.1667, 0.4786], ["C", 0.8333, 0.5, 0.4786], ["C", 0.0, 0.8333, 0.4786], ["C", 0.0, 0.3333, 0.4786], ["Si", 0.1667, 0.6667, 0.4371], ["Si", 0.3333, 0.0, 0.4371], ["Si", 0.1667, 0.1667, 0.4371], ["Si", 0.3333, 0.5, 0.4371], ["Si", 0.5, 0.8333, 0.4371], ["Si", 0.5, 0.3333, 0.4371], ["Si", 0.6667, 0.6667, 0.4371], ["Si", 0.8333, 0.0, 0.4371], ["Si", 0.6667, 0.1667, 0.4371], ["Si", 0.8333, 0.5, 0.4371], ["Si", 0.0, 0.8333, 0.4371], ["Si", 0.0, 0.3333, 0.4371], ["C", 1.0, 0.5, 0.4234], ["C", 0.1667, 0.8333, 0.4234], ["C", 0.0, 0.0, 0.4234], ["C", 0.1667, 0.3333, 0.4234], ["C", 0.3333, 0.6667, 0.4234], ["C", 0.3333, 0.1667, 0.4234], ["C", 0.5, 0.5, 0.4234], ["C", 0.6667, 0.8333, 0.4234], ["C", 0.5, 1.0, 0.4234], ["C", 0.6667, 0.3333, 0.4234], ["C", 0.8333, 0.6667, 0.4234], ["C", 0.8333, 0.1667, 0.4234], ["Si", 1.0, 0.5, 0.3817], ["Si", 0.1667, 0.8333, 0.3817], ["Si", 0.0, 0.0, 0.3817], ["Si", 0.1667, 0.3333, 0.3817], ["Si", 0.3333, 0.6667, 0.3817], ["Si", 0.3333, 0.1667, 0.3817], ["Si", 0.5, 0.5, 0.3817], ["Si", 0.6667, 0.8333, 0.3817], ["Si", 0.5, 1.0, 0.3817], ["Si", 0.6667, 0.3333, 0.3817], ["Si", 0.8333, 0.6667, 0.3817], ["Si", 0.8333, 0.1667, 0.3817], ["C", 0.1667, 0.6667, 0.3678], ["C", 0.3333, 0.0, 0.3678], ["C", 0.1667, 0.1667, 0.3678], ["C", 0.3333, 0.5, 0.3678], ["C", 0.5, 0.8333, 0.3678], ["C", 0.5, 0.3333, 0.3678], ["C", 0.6667, 0.6667, 0.3678], ["C", 0.8333, 0.0, 0.3678], ["C", 0.6667, 0.1667, 0.3678], ["C", 0.8333, 0.5, 0.3678], ["C", 0.0, 0.8333, 0.3678], ["C", 0.0, 0.3333, 0.3678], ["H", 0.1667, 0.6667, 0.3442], ["H", 0.3333, 0.0, 0.3442], ["H", 0.1667, 0.1667, 0.3442], ["H", 0.3333, 0.5, 0.3442], ["H", 0.5, 0.8333, 0.3442], ["H", 0.5, 0.3333, 0.3442], ["H", 0.6667, 0.6667, 0.3442], ["H", 0.8333, 0.0, 0.3442], ["H", 0.6667, 0.1667, 0.3442], ["H", 0.8333, 0.5, 0.3442], ["H", 0.0, 0.8333, 0.3442], ["H", 0.0, 0.3333, 0.3442], ["Si", 0.9989, 0.495, 0.0004], ["Si", 0.1689, 0.8323, 0.9991], ["Si", 0.0011, 0.9992, 0.9984], ["Si", 0.1699, 0.337, 0.001], ["Si", 0.3369, 0.6724, 0.0003], ["Si", 0.3329, 0.1642, 0.9997], ["Si", 0.5033, 0.5049, 0.9996], ["Si", 0.6701, 0.8362, 0.9984], ["Si", 0.5068, 0.0041, 0.9984], ["Si", 0.6684, 0.3336, 0.0005], ["Si", 0.8352, 0.6632, 0.9988], ["Si", 0.8373, 0.1663, 0.0005], ["C", 0.1668, 0.6659, 0.0135], ["C", 0.3364, 0.9993, 0.0128], ["C", 0.1673, 0.1663, 0.0131], ["C", 0.3371, 0.5042, 0.0137], ["C", 0.5044, 0.8373, 0.0133], ["C", 0.4996, 0.3343, 0.013], ["C", 0.6704, 0.6687, 0.0129], ["C", 0.8363, 0.9994, 0.0134], ["C", 0.6701, 0.1679, 0.0138], ["C", 0.8341, 0.4992, 0.0141], ["C", 0.0017, 0.8329, 0.0125], ["C", 0.0021, 0.3321, 0.0147], ["Si", 0.1666, 0.6667, 0.0553], ["Si", 0.334, 0.9996, 0.055], ["Si", 0.1664, 0.1662, 0.0552], ["Si", 0.3342, 0.501, 0.0554], ["Si", 0.5011, 0.8344, 0.055], ["Si", 0.4998, 0.3336, 0.0551], ["Si", 0.6674, 0.6672, 0.0549], ["Si", 0.8339, 0.9996, 0.0551], ["Si", 0.6671, 0.1666, 0.0553], ["Si", 0.8334, 0.5, 0.0555], ["Si", 0.0001, 0.8332, 0.0548], ["Si", 0.0002, 0.333, 0.0558], ["C", 0.1667, 0.5, 0.0692], ["C", 0.3333, 0.8333, 0.0692], ["C", 0.1667, 1.0, 0.0692], ["C", 0.3333, 0.3333, 0.0692], ["C", 0.5, 0.6667, 0.0692], ["C", 0.5, 0.1667, 0.0692], ["C", 0.6667, 0.5, 0.0692], ["C", 0.8333, 0.8333, 0.0692], ["C", 0.6667, 1.0, 0.0692], ["C", 0.8333, 0.3333, 0.0692], ["C", 0.0, 0.6667, 0.0692], ["C", 0.0, 0.1667, 0.0692], ["Si", 0.1667, 0.5, 0.1109], ["Si", 0.3333, 0.8333, 0.1109], ["Si", 0.1667, 1.0, 0.1109], ["Si", 0.3333, 0.3333, 0.1109], ["Si", 0.5, 0.6667, 0.1109], ["Si", 0.5, 0.1667, 0.1109], ["Si", 0.6667, 0.5, 0.1109], ["Si", 0.8333, 0.8333, 0.1109], ["Si", 0.6667, 1.0, 0.1109], ["Si", 0.8333, 0.3333, 0.1109], ["Si", 0.0, 0.6667, 0.1109], ["Si", 0.0, 0.1667, 0.1109], ["C", 0.1667, 0.6667, 0.1248], ["C", 0.3333, 0.0, 0.1248], ["C", 0.1667, 0.1667, 0.1248], ["C", 0.3333, 0.5, 0.1248], ["C", 0.5, 0.8333, 0.1248], ["C", 0.5, 0.3333, 0.1248], ["C", 0.6667, 0.6667, 0.1248], ["C", 0.8333, 0.0, 0.1248], ["C", 0.6667, 0.1667, 0.1248], ["C", 0.8333, 0.5, 0.1248], ["C", 0.0, 0.8333, 0.1248], ["C", 0.0, 0.3333, 0.1248], ["Si", 0.1667, 0.6667, 0.1663], ["Si", 0.3333, 0.0, 0.1663], ["Si", 0.1667, 0.1667, 0.1663], ["Si", 0.3333, 0.5, 0.1663], ["Si", 0.5, 0.8333, 0.1663], ["Si", 0.5, 0.3333, 0.1663], ["Si", 0.6667, 0.6667, 0.1663], ["Si", 0.8333, 0.0, 0.1663], ["Si", 0.6667, 0.1667, 0.1663], ["Si", 0.8333, 0.5, 0.1663], ["Si", 0.0, 0.8333, 0.1663], ["Si", 0.0, 0.3333, 0.1663], ["C", 1.0, 0.5, 0.1801], ["C", 0.1667, 0.8333, 0.1801], ["C", 0.0, 0.0, 0.1801], ["C", 0.1667, 0.3333, 0.1801], ["C", 0.3333, 0.6667, 0.1801], ["C", 0.3333, 0.1667, 0.1801], ["C", 0.5, 0.5, 0.1801], ["C", 0.6667, 0.8333, 0.1801], ["C", 0.5, 1.0, 0.1801], ["C", 0.6667, 0.3333, 0.1801], ["C", 0.8333, 0.6667, 0.1801], ["C", 0.8333, 0.1667, 0.1801], ["Si", 1.0, 0.5, 0.2218], ["Si", 0.1667, 0.8333, 0.2218], ["Si", 0.0, 0.0, 0.2218], ["Si", 0.1667, 0.3333, 0.2218], ["Si", 0.3333, 0.6667, 0.2218], ["Si", 0.3333, 0.1667, 0.2218], ["Si", 0.5, 0.5, 0.2218], ["Si", 0.6667, 0.8333, 0.2218], ["Si", 0.5, 1.0, 0.2218], ["Si", 0.6667, 0.3333, 0.2218], ["Si", 0.8333, 0.6667, 0.2218], ["Si", 0.8333, 0.1667, 0.2218], ["C", 0.1667, 0.6667, 0.2356], ["C", 0.3333, 0.0, 0.2356], ["C", 0.1667, 0.1667, 0.2356], ["C", 0.3333, 0.5, 0.2356], ["C", 0.5, 0.8333, 0.2356], ["C", 0.5, 0.3333, 0.2356], ["C", 0.6667, 0.6667, 0.2356], ["C", 0.8333, 0.0, 0.2356], ["C", 0.6667, 0.1667, 0.2356], ["C", 0.8333, 0.5, 0.2356], ["C", 0.0, 0.8333, 0.2356], ["C", 0.0, 0.3333, 0.2356], ["H", 0.1667, 0.6667, 0.2592], ["H", 0.3333, 0.0, 0.2592], ["H", 0.1667, 0.1667, 0.2592], ["H", 0.3333, 0.5, 0.2592], ["H", 0.5, 0.8333, 0.2592], ["H", 0.5, 0.3333, 0.2592], ["H", 0.6667, 0.6667, 0.2592], ["H", 0.8333, 0.0, 0.2592], ["H", 0.6667, 0.1667, 0.2592], ["H", 0.8333, 0.5, 0.2592], ["H", 0.0, 0.8333, 0.2592], ["H", 0.0, 0.3333, 0.2592], ["Y", 0.0188, 0.1891, 0.9347], ["O", 0.5051, 0.5118, 0.9625], ["O", 0.9899, 0.7961, 0.9117], ["O", 0.0095, 0.6209, 0.7559], ["Y", 0.4134, 0.7677, 0.801], ["O", 0.806, 0.9339, 0.85], ["O", 0.6752, 0.8399, 0.9625], ["Sm", 0.8033, 0.3007, 0.6664], ["O", 0.0751, 0.3459, 0.7462], ["O", 0.2699, 0.276, 0.7203], ["Y", 0.7242, 0.4556, 0.8643], ["O", 0.5122, 0.0063, 0.6401], ["O", 0.6495, 0.2313, 0.7496], ["Y", 0.8283, 0.142, 0.8675], ["Y", 0.0923, 0.3575, 0.797], ["O", 0.2673, 0.6028, 0.6979], ["O", 0.5254, 0.6904, 0.911], ["Sm", 0.813, 0.9138, 0.803], ["O", 0.1744, 0.3479, 0.9649], ["O", 0.2925, 0.3111, 0.9139], ["O", 0.3286, 0.4791, 0.7833], ["Y", 0.6408, 0.2148, 0.7988], ["O", 0.3302, 0.9525, 0.905], ["O", 0.4329, 0.2446, 0.7875], ["O", 0.989, 0.4814, 0.9649], ["O", 0.8069, 0.1739, 0.7041], ["O", 0.6632, 0.3446, 0.6388], ["O", 0.9588, 0.9709, 0.7023], ["O", 0.3288, 0.1552, 0.9633], ["O", 0.3837, 0.7623, 0.7534], ["Sm", 0.1373, 0.6333, 0.6674], ["O", 0.9087, 0.27, 0.9065], ["O", 0.6216, 0.8679, 0.7003], ["O", 0.0371, 0.0674, 0.895], ["O", 0.1668, 0.8345, 0.639], ["Sm", 0.3761, 0.0256, 0.6709], ["O", 0.4479, 0.4533, 0.8527], ["O", 0.3993, 0.771, 0.8541], ["O", 0.8291, 0.6632, 0.6419], ["Y", 0.811, 0.0056, 0.6741], ["Y", 0.1596, 0.5715, 0.8605], ["Y", 0.5024, 0.466, 0.8065], ["Y", 0.6029, 0.9925, 0.736], ["O", 0.9852, 0.9948, 0.6398], ["Y", 0.2114, 0.8091, 0.7385], ["O", 0.8589, 0.4886, 0.6943], ["O", 0.3416, 0.6839, 0.9643], ["O", 0.8354, 0.1582, 0.638], ["Sm", 0.2213, 0.0314, 0.8026], ["O", 0.1676, 0.6005, 0.812], ["O", 0.668, 0.1921, 0.847], ["O", 0.6659, 0.8308, 0.6403], ["Sm", 0.2332, 0.2539, 0.8682], ["O", 0.6259, 0.0166, 0.8973], ["O", 0.8855, 0.3581, 0.7905], ["O", 0.0059, 0.003, 0.9616], ["O", 0.1722, 0.3355, 0.6406], ["Sm", 0.312, 0.507, 0.7358], ["O", 0.8444, 0.1658, 0.9645], ["Y", 0.5743, 0.7086, 0.863], ["O", 0.6605, 0.3284, 0.9645], ["Y", 0.4482, 0.8531, 0.9268], ["Sm", 0.0429, 0.6419, 0.9335], ["O", 0.9619, 0.5841, 0.8576], ["O", 0.2027, 0.0093, 0.753], ["O", 0.5951, 0.7101, 0.812], ["Sm", 0.3258, 0.5205, 0.9336], ["Sm", 0.4837, 0.6928, 0.6722], ["O", 0.4195, 0.0043, 0.718], ["Y", 0.7095, 0.2007, 0.932], ["O", 0.3165, 0.1549, 0.6404], ["Sm", 0.4913, 0.3319, 0.9373], ["Sm", 0.9554, 0.5973, 0.8037], ["Y", 0.7538, 0.7444, 0.931], ["Sm", 0.0692, 0.1205, 0.7397], ["O", 0.9803, 0.4737, 0.6381], ["O", 0.4912, 0.2612, 0.6886], ["O", 0.5227, 0.0152, 0.9621], ["Y", 0.6581, 0.4888, 0.675], ["O", 0.9842, 0.8299, 0.8146], ["O", 0.1687, 0.8296, 0.9625], ["O", 0.2086, 0.6129, 0.9088], ["O", 0.6275, 0.3232, 0.9036], ["O", 0.1608, 0.8228, 0.6929], ["Sm", 0.1757, 0.9933, 0.9292], ["Y", 0.8889, 0.3873, 0.7398], ["O", 0.8363, 0.6535, 0.9626], ["O", 0.7085, 0.461, 0.8152], ["Sm", 0.9965, 0.8437, 0.6692], ["O", 0.4955, 0.4997, 0.6411], ["O", 0.0352, 0.1131, 0.7892], ["Y", 0.3171, 0.3201, 0.6718], ["O", 0.2402, 0.0655, 0.8513], ["O", 0.0878, 0.3306, 0.8487], ["O", 0.6714, 0.9898, 0.783], ["Sm", 0.9687, 0.8578, 0.8655], ["O", 0.3968, 0.9727, 0.8106], ["Sm", 0.4404, 0.0042, 0.8615], ["O", 0.4958, 0.5285, 0.6989], ["O", 0.322, 0.6727, 0.6387], ["O", 0.7475, 0.6685, 0.8795], ["Sm", 0.4293, 0.1989, 0.7374]]}, "structure_after_r2scan": {"lattice_angstrom": [[9.228, 5.328, 0.0], [-9.228, 5.328, 0.0], [0.0, 0.0, 45.415]], "sites_fractional": [["Si", 0.9892, 0.4892, 0.6019], ["Si", 0.1649, 0.8313, 0.6026], ["Si", 0.9973, 0.0, 0.6038], ["Si", 0.1652, 0.3337, 0.6048], ["Si", 0.3286, 0.6664, 0.6027], ["Si", 0.3281, 0.1634, 0.6034], ["Si", 0.4967, 0.4994, 0.6037], ["Si", 0.6672, 0.8324, 0.6038], ["Si", 0.5056, 0.0014, 0.6039], ["Si", 0.6616, 0.3354, 0.6016], ["Si", 0.8296, 0.6632, 0.6038], ["Si", 0.8348, 0.1646, 0.6021], ["C", 0.1599, 0.662, 0.5896], ["C", 0.3345, 0.9989, 0.5904], ["C", 0.1637, 0.1659, 0.5901], ["C", 0.3314, 0.5004, 0.59], ["C", 0.4995, 0.8325, 0.5901], ["C", 0.4933, 0.3315, 0.5893], ["C", 0.6646, 0.6647, 0.5901], ["C", 0.8314, 0.9972, 0.5891], ["C", 0.6679, 0.1689, 0.5896], ["C", 0.8295, 0.4997, 0.5885], ["C", 0.9975, 0.8322, 0.5903], ["C", 0.0, 0.3302, 0.5888], ["Si", 0.1651, 0.6655, 0.5479], ["Si", 0.3339, 1.0, 0.5483], ["Si", 0.1659, 0.1667, 0.5483], ["Si", 0.3329, 0.4998, 0.5483], ["Si", 0.5002, 0.8333, 0.5482], ["Si", 0.4983, 0.333, 0.5479], ["Si", 0.6662, 0.6662, 0.5482], ["Si", 0.8331, 0.9993, 0.5479], ["Si", 0.6669, 0.167, 0.5479], ["Si", 0.8328, 0.5004, 0.5475], ["Si", 0.9992, 0.8329, 0.5483], ["Si", 0.0005, 0.3326, 0.5477], ["C", 0.1667, 0.5, 0.5342], ["C", 0.3333, 0.8333, 0.5342], ["C", 0.1667, 1.0, 0.5342], ["C", 0.3333, 0.3333, 0.5342], ["C", 0.5, 0.6667, 0.5342], ["C", 0.5, 0.1667, 0.5342], ["C", 0.6667, 0.5, 0.5342], ["C", 0.8333, 0.8333, 0.5342], ["C", 0.6667, 1.0, 0.5342], ["C", 0.8333, 0.3333, 0.5342], ["C", 0.0, 0.6667, 0.5342], ["C", 0.0, 0.1667, 0.5342], ["Si", 0.1667, 0.5, 0.4925], ["Si", 0.3333, 0.8333, 0.4925], ["Si", 0.1667, 1.0, 0.4925], ["Si", 0.3333, 0.3333, 0.4925], ["Si", 0.5, 0.6667, 0.4925], ["Si", 0.5, 0.1667, 0.4925], ["Si", 0.6667, 0.5, 0.4925], ["Si", 0.8333, 0.8333, 0.4925], ["Si", 0.6667, 1.0, 0.4925], ["Si", 0.8333, 0.3333, 0.4925], ["Si", 0.0, 0.6667, 0.4925], ["Si", 0.0, 0.1667, 0.4925], ["C", 0.1667, 0.6667, 0.4786], ["C", 0.3333, 0.0, 0.4786], ["C", 0.1667, 0.1667, 0.4786], ["C", 0.3333, 0.5, 0.4786], ["C", 0.5, 0.8333, 0.4786], ["C", 0.5, 0.3333, 0.4786], ["C", 0.6667, 0.6667, 0.4786], ["C", 0.8333, 0.0, 0.4786], ["C", 0.6667, 0.1667, 0.4786], ["C", 0.8333, 0.5, 0.4786], ["C", 0.0, 0.8333, 0.4786], ["C", 0.0, 0.3333, 0.4786], ["Si", 0.1667, 0.6667, 0.4371], ["Si", 0.3333, 0.0, 0.4371], ["Si", 0.1667, 0.1667, 0.4371], ["Si", 0.3333, 0.5, 0.4371], ["Si", 0.5, 0.8333, 0.4371], ["Si", 0.5, 0.3333, 0.4371], ["Si", 0.6667, 0.6667, 0.4371], ["Si", 0.8333, 0.0, 0.4371], ["Si", 0.6667, 0.1667, 0.4371], ["Si", 0.8333, 0.5, 0.4371], ["Si", 0.0, 0.8333, 0.4371], ["Si", 0.0, 0.3333, 0.4371], ["C", 1.0, 0.5, 0.4234], ["C", 0.1667, 0.8333, 0.4234], ["C", 0.0, 0.0, 0.4234], ["C", 0.1667, 0.3333, 0.4234], ["C", 0.3333, 0.6667, 0.4234], ["C", 0.3333, 0.1667, 0.4234], ["C", 0.5, 0.5, 0.4234], ["C", 0.6667, 0.8333, 0.4234], ["C", 0.5, 1.0, 0.4234], ["C", 0.6667, 0.3333, 0.4234], ["C", 0.8333, 0.6667, 0.4234], ["C", 0.8333, 0.1667, 0.4234], ["Si", 1.0, 0.5, 0.3817], ["Si", 0.1667, 0.8333, 0.3817], ["Si", 0.0, 0.0, 0.3817], ["Si", 0.1667, 0.3333, 0.3817], ["Si", 0.3333, 0.6667, 0.3817], ["Si", 0.3333, 0.1667, 0.3817], ["Si", 0.5, 0.5, 0.3817], ["Si", 0.6667, 0.8333, 0.3817], ["Si", 0.5, 1.0, 0.3817], ["Si", 0.6667, 0.3333, 0.3817], ["Si", 0.8333, 0.6667, 0.3817], ["Si", 0.8333, 0.1667, 0.3817], ["C", 0.1667, 0.6667, 0.3678], ["C", 0.3333, 0.0, 0.3678], ["C", 0.1667, 0.1667, 0.3678], ["C", 0.3333, 0.5, 0.3678], ["C", 0.5, 0.8333, 0.3678], ["C", 0.5, 0.3333, 0.3678], ["C", 0.6667, 0.6667, 0.3678], ["C", 0.8333, 0.0, 0.3678], ["C", 0.6667, 0.1667, 0.3678], ["C", 0.8333, 0.5, 0.3678], ["C", 0.0, 0.8333, 0.3678], ["C", 0.0, 0.3333, 0.3678], ["H", 0.1667, 0.6667, 0.3442], ["H", 0.3333, 0.0, 0.3442], ["H", 0.1667, 0.1667, 0.3442], ["H", 0.3333, 0.5, 0.3442], ["H", 0.5, 0.8333, 0.3442], ["H", 0.5, 0.3333, 0.3442], ["H", 0.6667, 0.6667, 0.3442], ["H", 0.8333, 0.0, 0.3442], ["H", 0.6667, 0.1667, 0.3442], ["H", 0.8333, 0.5, 0.3442], ["H", 0.0, 0.8333, 0.3442], ["H", 0.0, 0.3333, 0.3442], ["Si", 0.998, 0.4958, 0.0003], ["Si", 0.1691, 0.8348, 0.0003], ["Si", 0.0002, 0.9978, 0.9988], ["Si", 0.169, 0.3359, 0.0015], ["Si", 0.3332, 0.6707, 0.0002], ["Si", 0.3354, 0.1665, 0.0006], ["Si", 0.5032, 0.5054, 0.0009], ["Si", 0.6684, 0.8358, 0.9989], ["Si", 0.5068, 0.0055, 0.9992], ["Si", 0.67, 0.3342, 0.0013], ["Si", 0.8339, 0.6636, 0.9997], ["Si", 0.8379, 0.1664, 0.0011], ["C", 0.1656, 0.6664, 0.0137], ["C", 0.3372, 0.0011, 0.0136], ["C", 0.1672, 0.1658, 0.0133], ["C", 0.3356, 0.5039, 0.014], ["C", 0.502, 0.836, 0.0131], ["C", 0.5015, 0.3354, 0.0137], ["C", 0.67, 0.6699, 0.0136], ["C", 0.8355, 0.9989, 0.0137], ["C", 0.671, 0.1683, 0.0143], ["C", 0.8344, 0.4999, 0.0145], ["C", 0.0009, 0.833, 0.0132], ["C", 0.002, 0.3331, 0.0148], ["Si", 0.1662, 0.6665, 0.0553], ["Si", 0.3342, 0.9999, 0.0552], ["Si", 0.1662, 0.1658, 0.0552], ["Si", 0.3337, 0.501, 0.0555], ["Si", 0.5004, 0.8339, 0.055], ["Si", 0.5002, 0.3337, 0.0554], ["Si", 0.6674, 0.6676, 0.0552], ["Si", 0.8337, 0.9993, 0.0552], ["Si", 0.6673, 0.1666, 0.0556], ["Si", 0.8335, 0.5001, 0.0556], ["Si", 0.9998, 0.8333, 0.055], ["Si", 0.0001, 0.3332, 0.0558], ["C", 0.1667, 0.5, 0.0692], ["C", 0.3333, 0.8333, 0.0692], ["C", 0.1667, 1.0, 0.0692], ["C", 0.3333, 0.3333, 0.0692], ["C", 0.5, 0.6667, 0.0692], ["C", 0.5, 0.1667, 0.0692], ["C", 0.6667, 0.5, 0.0692], ["C", 0.8333, 0.8333, 0.0692], ["C", 0.6667, 1.0, 0.0692], ["C", 0.8333, 0.3333, 0.0692], ["C", 0.0, 0.6667, 0.0692], ["C", 0.0, 0.1667, 0.0692], ["Si", 0.1667, 0.5, 0.1109], ["Si", 0.3333, 0.8333, 0.1109], ["Si", 0.1667, 1.0, 0.1109], ["Si", 0.3333, 0.3333, 0.1109], ["Si", 0.5, 0.6667, 0.1109], ["Si", 0.5, 0.1667, 0.1109], ["Si", 0.6667, 0.5, 0.1109], ["Si", 0.8333, 0.8333, 0.1109], ["Si", 0.6667, 1.0, 0.1109], ["Si", 0.8333, 0.3333, 0.1109], ["Si", 0.0, 0.6667, 0.1109], ["Si", 0.0, 0.1667, 0.1109], ["C", 0.1667, 0.6667, 0.1248], ["C", 0.3333, 0.0, 0.1248], ["C", 0.1667, 0.1667, 0.1248], ["C", 0.3333, 0.5, 0.1248], ["C", 0.5, 0.8333, 0.1248], ["C", 0.5, 0.3333, 0.1248], ["C", 0.6667, 0.6667, 0.1248], ["C", 0.8333, 0.0, 0.1248], ["C", 0.6667, 0.1667, 0.1248], ["C", 0.8333, 0.5, 0.1248], ["C", 0.0, 0.8333, 0.1248], ["C", 0.0, 0.3333, 0.1248], ["Si", 0.1667, 0.6667, 0.1663], ["Si", 0.3333, 0.0, 0.1663], ["Si", 0.1667, 0.1667, 0.1663], ["Si", 0.3333, 0.5, 0.1663], ["Si", 0.5, 0.8333, 0.1663], ["Si", 0.5, 0.3333, 0.1663], ["Si", 0.6667, 0.6667, 0.1663], ["Si", 0.8333, 0.0, 0.1663], ["Si", 0.6667, 0.1667, 0.1663], ["Si", 0.8333, 0.5, 0.1663], ["Si", 0.0, 0.8333, 0.1663], ["Si", 0.0, 0.3333, 0.1663], ["C", 1.0, 0.5, 0.1801], ["C", 0.1667, 0.8333, 0.1801], ["C", 0.0, 0.0, 0.1801], ["C", 0.1667, 0.3333, 0.1801], ["C", 0.3333, 0.6667, 0.1801], ["C", 0.3333, 0.1667, 0.1801], ["C", 0.5, 0.5, 0.1801], ["C", 0.6667, 0.8333, 0.1801], ["C", 0.5, 1.0, 0.1801], ["C", 0.6667, 0.3333, 0.1801], ["C", 0.8333, 0.6667, 0.1801], ["C", 0.8333, 0.1667, 0.1801], ["Si", 1.0, 0.5, 0.2218], ["Si", 0.1667, 0.8333, 0.2218], ["Si", 0.0, 0.0, 0.2218], ["Si", 0.1667, 0.3333, 0.2218], ["Si", 0.3333, 0.6667, 0.2218], ["Si", 0.3333, 0.1667, 0.2218], ["Si", 0.5, 0.5, 0.2218], ["Si", 0.6667, 0.8333, 0.2218], ["Si", 0.5, 1.0, 0.2218], ["Si", 0.6667, 0.3333, 0.2218], ["Si", 0.8333, 0.6667, 0.2218], ["Si", 0.8333, 0.1667, 0.2218], ["C", 0.1667, 0.6667, 0.2356], ["C", 0.3333, 0.0, 0.2356], ["C", 0.1667, 0.1667, 0.2356], ["C", 0.3333, 0.5, 0.2356], ["C", 0.5, 0.8333, 0.2356], ["C", 0.5, 0.3333, 0.2356], ["C", 0.6667, 0.6667, 0.2356], ["C", 0.8333, 0.0, 0.2356], ["C", 0.6667, 0.1667, 0.2356], ["C", 0.8333, 0.5, 0.2356], ["C", 0.0, 0.8333, 0.2356], ["C", 0.0, 0.3333, 0.2356], ["H", 0.1667, 0.6667, 0.2592], ["H", 0.3333, 0.0, 0.2592], ["H", 0.1667, 0.1667, 0.2592], ["H", 0.3333, 0.5, 0.2592], ["H", 0.5, 0.8333, 0.2592], ["H", 0.5, 0.3333, 0.2592], ["H", 0.6667, 0.6667, 0.2592], ["H", 0.8333, 0.0, 0.2592], ["H", 0.6667, 0.1667, 0.2592], ["H", 0.8333, 0.5, 0.2592], ["H", 0.0, 0.8333, 0.2592], ["H", 0.0, 0.3333, 0.2592], ["Y", 0.0191, 0.1845, 0.9355], ["O", 0.5053, 0.5146, 0.9646], ["O", 0.9989, 0.7988, 0.9131], ["O", 0.0205, 0.6163, 0.7537], ["Y", 0.434, 0.7755, 0.8019], ["O", 0.8032, 0.9169, 0.8502], ["O", 0.6687, 0.8398, 0.9627], ["Sm", 0.7726, 0.2796, 0.6667], ["O", 0.0864, 0.3454, 0.7464], ["O", 0.2746, 0.2681, 0.7176], ["Y", 0.7505, 0.4423, 0.865], ["O", 0.5255, 0.0108, 0.6402], ["O", 0.662, 0.2276, 0.7502], ["Y", 0.8465, 0.1343, 0.8697], ["Y", 0.1015, 0.3542, 0.7969], ["O", 0.2721, 0.6186, 0.7008], ["O", 0.5457, 0.6875, 0.9119], ["Sm", 0.8225, 0.9067, 0.8029], ["O", 0.1728, 0.3423, 0.9655], ["O", 0.2799, 0.2819, 0.9148], ["O", 0.3364, 0.4629, 0.7843], ["Y", 0.6521, 0.207, 0.7997], ["O", 0.333, 0.9185, 0.9081], ["O", 0.4482, 0.2422, 0.7891], ["O", 0.9885, 0.4828, 0.9648], ["O", 0.8202, 0.1727, 0.7061], ["O", 0.654, 0.3482, 0.6371], ["O", 0.9572, 0.9654, 0.703], ["O", 0.3394, 0.164, 0.9643], ["O", 0.4028, 0.7634, 0.7544], ["Sm", 0.1232, 0.6175, 0.6679], ["O", 0.9176, 0.2772, 0.9072], ["O", 0.636, 0.8717, 0.7006], ["O", 0.0121, 0.0616, 0.8937], ["O", 0.1667, 0.831, 0.639], ["Sm", 0.3717, 0.0165, 0.6698], ["O", 0.4363, 0.4525, 0.8528], ["O", 0.4163, 0.7672, 0.8536], ["O", 0.8242, 0.6564, 0.6406], ["Y", 0.8219, 0.0092, 0.6733], ["Y", 0.1765, 0.57, 0.8586], ["Y", 0.5111, 0.4608, 0.8082], ["Y", 0.6167, 0.9934, 0.7363], ["O", 0.9906, 0.9972, 0.6401], ["Y", 0.2271, 0.8002, 0.7371], ["O", 0.8632, 0.4884, 0.6934], ["O", 0.3293, 0.6782, 0.9637], ["O", 0.8406, 0.1591, 0.638], ["Sm", 0.2343, 0.0289, 0.8032], ["O", 0.184, 0.6021, 0.8103], ["O", 0.6934, 0.194, 0.8478], ["O", 0.6743, 0.834, 0.64], ["Sm", 0.2281, 0.2439, 0.8676], ["O", 0.6451, 0.0162, 0.8996], ["O", 0.8948, 0.3538, 0.7895], ["O", 0.9996, 0.9952, 0.9617], ["O", 0.1739, 0.3399, 0.6409], ["Sm", 0.3287, 0.5104, 0.7363], ["O", 0.8476, 0.164, 0.9651], ["Y", 0.5838, 0.6973, 0.8638], ["O", 0.6682, 0.3298, 0.9652], ["Y", 0.4837, 0.8537, 0.9308], ["Sm", 0.0781, 0.6526, 0.9328], ["O", 0.9858, 0.5969, 0.8578], ["O", 0.2151, 0.0029, 0.7531], ["O", 0.6025, 0.7008, 0.8113], ["Sm", 0.3289, 0.5108, 0.9331], ["Sm", 0.4873, 0.6972, 0.6715], ["O", 0.432, 0.9994, 0.7177], ["Y", 0.7201, 0.2057, 0.933], ["O", 0.3195, 0.1577, 0.6398], ["Sm", 0.5078, 0.3443, 0.9372], ["Sm", 0.9655, 0.5955, 0.8023], ["Y", 0.7814, 0.7668, 0.9324], ["Sm", 0.0742, 0.1173, 0.7398], ["O", 0.9623, 0.4603, 0.6373], ["O", 0.5122, 0.2631, 0.6876], ["O", 0.5274, 0.0202, 0.963], ["Y", 0.661, 0.4917, 0.6734], ["O", 0.9931, 0.8255, 0.8129], ["O", 0.1733, 0.8396, 0.9642], ["O", 0.218, 0.5939, 0.9053], ["O", 0.6233, 0.3015, 0.9016], ["O", 0.164, 0.8217, 0.6936], ["Sm", 0.1969, 0.0035, 0.9287], ["Y", 0.8985, 0.3811, 0.739], ["O", 0.8301, 0.6545, 0.9636], ["O", 0.7168, 0.4532, 0.8175], ["Sm", 0.99, 0.8325, 0.6696], ["O", 0.4955, 0.5003, 0.6406], ["O", 0.0549, 0.1177, 0.7915], ["Y", 0.3209, 0.3195, 0.6698], ["O", 0.2412, 0.046, 0.8554], ["O", 0.0822, 0.325, 0.8479], ["O", 0.677, 0.9893, 0.784], ["Sm", 0.9744, 0.8399, 0.8653], ["O", 0.418, 0.9762, 0.8123], ["Sm", 0.4575, 0.0015, 0.8647], ["O", 0.5002, 0.5264, 0.699], ["O", 0.318, 0.6714, 0.6387], ["O", 0.7518, 0.646, 0.8794], ["Sm", 0.4416, 0.1992, 0.7372]]}, "definitions": "The barrier for holes is the channel's valence edge less the insulator's, and that for electrons is the insulator's conduction edge less the channel's. By our own rule, the glass's valence edge passes over one filled level for every 20 anions, which in oxides usually puts it 0.2 to 0.7 eV under the highest, and with nitrogen can put it further. Its conduction edge passes over up to as many empty levels that are spread over fewer than ten atoms.", "notes_on_the_results": {"caveats": ["Half or more of this design's stacks partly crystallised, so its mean barriers aren't those of a wholly amorphous insulator."]}, "run_times": ["r²SCAN and HSE06 on the channel's crystal in our DFT code (8 atoms): 8 s on 16 vCPUs (Intel Xeon).", "melt, quench and vibrations of the glass with PET-MAD, 6 runs (95 atoms): 977 to 1,296 s each on 4 vCPUs (AMD EPYC, Intel Xeon).", "r²SCAN relaxation of the glass in our DFT code, 6 runs (95 atoms): 99 to 874 s each on 16 vCPUs (AMD EPYC, Intel Xeon).", "levels of the glass in our DFT code, once with HSE06 and twice with dielectric-dependent PBE0, 6 runs (95 atoms): 330 to 660 s each on 16 vCPUs (Intel Xeon).", "melt and quench of the insulator on the channel with PET-MAD, 10 runs (270 atoms): 1,157 to 1,485 s each on 16 vCPUs (AMD EPYC).", "r²SCAN relaxation of the stack in our DFT code, 10 runs (366 atoms): 312 to 832 s each on 16 vCPUs (Intel Xeon)."]}